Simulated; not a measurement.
{"material": "amorphous Sb₂₃Te₃₉Se₃₈", "nominal_atomic_percent": {"Sb": 23.0, "Se": 38.0, "Te": 39.0}, "how_its_cells_were_made": "A learned potential (a NEP) cooled 6 melts of about 100 atoms (starting temperature 1200 K) at 0.7 to 2.1 K/ps, under 0.3 GPa, and another, PET-MAD, annealed them. VASP, in r²SCAN+rVV10 without spin, then relaxed each glass's atoms and volume at 0 K. The melts were cooled under a load, which was chosen to bring six trial glasses near their measured densities. So fast a quench leaves more disorder than a real glass has, and the composition may really crystallise or unmix.", "cell": "Number 5 of 6. One cell's values scatter about the glass's.", "atoms_in_the_cell": {"Sb": 22, "Se": 37, "Te": 38}, "structure": {"method": "A learned potential's quench, last relaxed in r²SCAN+rVV10 by our DFT code.", "cubic_cell_side_angstrom": 14.653, "positions_angstrom": {"Sb": [[2.35, 4.94, 4.47], [4.01, 9.43, 13.95], [13.3, 3.25, 8.13], [1.75, 1.25, 8.54], [11.97, 10.27, 9.76], [1.73, 4.63, 11.17], [5.07, 11.78, 10.7], [0.17, 7.99, 10.57], [5.49, 1.33, 1.68], [0.81, 14.42, 12.27], [9.29, 11.58, 6.82], [3.15, 4.6, 0.75], [1.71, 11.77, 8.92], [6.19, 8.41, 2.22], [14.31, 10.6, 13.02], [8.38, 9.27, 10.74], [12.73, 11.39, 5.18], [9.04, 14.35, 2.74], [6.68, 12.21, 0.68], [4.65, 2.75, 11.98], [8.36, 0.85, 13.4], [14.65, 0.52, 5.08]], "Se": [[2.74, 14.15, 10.58], [5.55, 3.58, 0.32], [6.08, 10.43, 12.71], [8.26, 13.97, 6.05], [3.83, 6.22, 2.75], [5.63, 14.59, 14.07], [11.73, 12.29, 7.58], [4.02, 5.24, 12.37], [14.32, 1.88, 10.14], [3.44, 3.28, 9.63], [9.31, 13.44, 0.23], [10.43, 11.61, 11.42], [13.17, 6.14, 9.83], [12.89, 13.63, 3.79], [0.25, 13.78, 7.22], [7.44, 13.78, 11.63], [0.27, 9.58, 7.86], [7.04, 10.88, 9.2], [10.62, 0.87, 11.7], [4.44, 10.66, 1.56], [10.02, 8.79, 8.76], [5.59, 7.44, 14.5], [4.2, 4.08, 6.13], [5.64, 7.7, 5.91], [7.16, 3.05, 11.14], [8.0, 1.97, 2.01], [1.99, 2.14, 13.5], [14.12, 12.2, 11.03], [0.85, 3.23, 6.81], [6.65, 13.24, 3.09], [1.9, 6.49, 9.38], [12.23, 9.04, 12.27], [10.24, 11.21, 4.4], [8.28, 10.06, 1.76], [3.07, 10.06, 10.49], [14.48, 5.16, 1.43], [1.07, 7.08, 13.06]], "Te": [[7.95, 4.99, 4.74], [10.31, 2.73, 5.47], [5.69, 0.4, 8.95], [9.86, 4.45, 8.8], [2.14, 12.73, 14.1], [12.98, 9.91, 2.24], [12.68, 12.04, 0.28], [4.11, 11.88, 7.17], [5.96, 3.03, 4.63], [9.61, 9.78, 14.21], [12.02, 1.02, 6.89], [8.13, 1.1, 7.85], [1.71, 8.26, 6.22], [7.61, 5.97, 7.79], [12.85, 3.51, 12.7], [2.07, 11.15, 4.59], [4.35, 8.75, 7.89], [1.12, 9.84, 2.28], [0.34, 13.37, 1.51], [12.68, 5.9, 5.93], [8.21, 6.02, 2.0], [10.6, 3.36, 14.42], [13.54, 6.62, 14.33], [7.81, 5.31, 12.17], [2.39, 13.83, 3.71], [14.21, 7.57, 4.27], [11.62, 1.7, 1.73], [9.91, 7.04, 14.27], [10.55, 7.33, 2.77], [6.45, 7.01, 10.16], [10.18, 7.42, 5.52], [9.61, 13.79, 10.2], [14.41, 2.45, 0.1], [2.21, 2.7, 2.74], [4.17, 0.11, 6.65], [10.76, 5.82, 11.0], [7.54, 9.26, 5.12], [12.2, 3.81, 3.77]]}}, "density": {"method": "The volume that VASP's r²SCAN+rVV10 gave after the learned potential's quench.", "known_error": "It was about 4% under the measured density in 32 chalcogenide glasses and films.", "g_per_cm3": 5.52}, "thermal_conductivity": {"method": "Calculated by the harmonic theory of Allen and Feldman, in r²SCAN+rVV10 without spin, by our plane-wave PAW DFT code. That relaxed the cell's atoms again at its volume, to 0.003 eV/Å, and found its force constants by perturbation theory, at 300 eV and Γ. They were interpolated to 4×4×4 wavevectors, with the long-ranged forces of the Born charges. A mode's diffusivity sums its couplings to the others by the heat flux, and we gave that sum's delta function a Gaussian's standard deviation of 0.3 meV, which is four spacings of the lower half of the modes. The modes have Bose–Einstein statistics, and the structure is frozen at every temperature. Anharmonicity, the long free paths of sound waves, any electrons' heat and a film's interfaces are left out.", "known_error": "It usually reads low, and it failed its check on changes. For about 35 chalcogenide glasses and films at room temperature, it gave a median of about 0.75 of the measured value, and 0.6 to 1.15 for eight in ten. Most bulk selenides read about 0.7, as did Ge₂Sb₂Te₅, the best-measured film, while one laboratory's films and two Te-rich glasses mostly read high. It followed the changes among bulk Ge–Ga–Se glasses, but among like tellurides it did worse than assuming none. Other temperatures are unchecked, and many such glasses soften or crystallise below 600 K.", "cautions": ["Some of these results are doubtful; see the notes after them."], "at_300_k_w_per_m_k": 0.168, "along_x_y_and_z_at_300_k_w_per_m_k": [0.161, 0.166, 0.179], "by_temperature_w_per_m_k": {"100 K": 0.155, "150 K": 0.163, "200 K": 0.166, "250 K": 0.167, "300 K": 0.168, "400 K": 0.169, "500 K": 0.17, "600 K": 0.17}, "notes_on_the_results": {"cautions": ["In this cell, some interpolated modes away from Γ are imaginary, and are left out."]}}, "dielectric_response": {"method": "Perturbation theory in r²SCAN+rVV10 by our DFT code, on one shifted k-point, with the ions' part from the harmonic modes at Γ. One soft mode can dominate that part in a cell.", "known_error": "These weren't checked against measurements, and defect levels in a quenched cell's gap can inflate them. In 99 chalcogenide cells the electronic constant was a median 6% above that of a method in VASP, and the static one 9%. In this cell, the program warned that the k-points may be too few for this response.", "electronic_dielectric_constant": 16.4, "static_dielectric_constant": 59.1, "mean_born_charges_e": {"Sb": 3.81, "Se": -2.3, "Te": 0.03}}, "notes_on_the_results": {"remarks": ["1 of the 6 melts showed Bragg peaks at first, and ended amorphous only when cooled again, faster."]}, "run_times": ["r²SCAN+rVV10 relaxation, perturbation theory with a field and Allen–Feldman sums in our DFT code (97 atoms): 1,128 s on 16 vCPUs (AMD EPYC)."]}